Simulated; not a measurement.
{"formula": "ScZnGaAl", "space_group": "Pmmm", "property": "Bader charges", "method": {"name": "r²SCAN, with Bader's analysis of the density", "program": "our DFT code", "known_error": "In our tests on over 100 crystals, our DFT code's and VASP's mean charges of an element differed by 0.01 e in the median, and by about 0.3 e at most, in perchlorates, where our DFT code's match a calculation with all the electrons."}, "notes": ["A Bader charge is not an oxidation state: in a salt it's usually smaller, and in an alloy it also counts how the atoms share the space.", "Our own script averages the atoms' charges, and gives any maximum of the density on a bond between two like atoms of a non-metal or metalloid to those atoms.", "Electrons between the atoms, as in an electride, count as an atom's unless the density has a maximum there."], "structure": {"cell": {"a": 4.013, "b": 4.037, "c": 4.09}, "sites": [["Sc", "1a", 0, 0, 0], ["Zn", "1d", 0.5, 0, 0.5], ["Ga", "1f", 0.5, 0.5, 0], ["Al", "1g", 0, 0.5, 0.5]], "relaxed_in": "r²SCAN", "starting_structure": "a calculated one from the Alexandria database"}, "values": {"mean_charges_e": {"Sc": 1.37, "Zn": -0.58, "Ga": -0.92, "Al": 0.12}, "mean_basin_volumes_Å3": {"Sc": 11.2, "Zn": 17.9, "Ga": 20.9, "Al": 16.3}}, "ground_state": {"method": "r²SCAN", "program": "our DFT code", "energy_above_hull_meV_per_atom": 7, "magnetic_order": "none"}, "run_times": {"this_property": ["Our DFT code, r²SCAN single point with Bader charges (4 atoms, 3,168 k-points): 24 s on 4 vCPUs (AMD EPYC)."]}}